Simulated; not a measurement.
{"formula": "In(OH)3", "space_group": "R-3", "property": "an insulator's optical gap, which is its quasiparticle gap less the exciton's binding", "method": {"name": "G₀W₀ with the Bethe–Salpeter equation, starting from the crystal as relaxed in r²SCAN", "program": "dft", "as_run": ["Optical gap by G₀W₀ and the Bethe–Salpeter equation, in the DFT code, from r²SCAN's states on its structure from r²SCAN. Spin–orbit coupling, phonons and the ions' screening are left out."], "by_quantity": ["optical gap: G₀W₀ and the Bethe–Salpeter equation, for the lowest exciton, which may be dark or indirect; estimated for the indirect exciton, with the direct one at 5.29 eV"], "in_general": "The lowest singlet exciton's binding energy is taken off G₀W₀'s gap from r²SCAN, which copper can make 1 eV too low. Spin–orbit coupling, phonons and the ions' screening are left out. The result missed 45 measured optical gaps above 3 eV by 0.4 eV on average, against HSE06's 0.8. It was 0.3 eV too high in d⁰ and f⁰ oxides under 5 eV, probably partly because our basis is incomplete, and averaged 0.3 too low above 5 eV. The DFT code calculates the quasiparticle levels and solves the equation. Our own scripts extrapolate both in k-points and basis, subtract the binding from the gap, and use the Wannier–Mott formula for an exciton that is too wide.", "caveats": ["No parameter was fitted to measurement, but r²SCAN is G₀W₀'s usual start here because it came nearest to measured gaps in tests, which may have included this crystal.", "The real crystal is cubic, with each H in one of two places at random. This is an ordered model of it."]}, "notes": ["Optical gap by G₀W₀ and the Bethe–Salpeter equation, in the DFT code, from r²SCAN's states on its structure from r²SCAN. Spin–orbit coupling, phonons and the ions' screening are left out."], "values": {"optical_gap_by_G₀W₀_and_the_Bethe–Salpeter_equation_in_eV": "5.15 (estimated for the indirect exciton, with the direct one at 5.29 eV)", "energy_of_the_lowest_direct_exciton_by_G₀W₀_and_the_Bethe–Salpeter_equation_in_eV": 5.29, "excess_of_the_least_direct_gap_over_the_band_gap_by_G₀W₀_before_the_exciton_in_eV": 0.14, "binding_energy_of_the_exciton_that_the_optical_gap_counts_in_eV": 0.49, "band_gap_by_G₀W₀_before_the_exciton_in_eV": 5.64, "is_found_to_have_a_dark_or_weak_lowest_exciton_with_no_bright_line_within_0.4_eV_(counted_as_no_if_its_brightness_isn't_calculated)": true}, "structure": {"cell": {"a": 11.324, "c": 6.859}, "sites": [["In", "3a", 0, 0, 0], ["In", "9e", 0.5, 0, 0], ["O", "18f", 0.0074, 0.1629, 0.1759], ["O", "18f", 0.0528, 0.2732, 0.6037], ["H", "18f", 0.0235, 0.5992, 0.6505], ["H", "18f", 0.0734, 0.8807, 0.7382]], "relaxed_in": "r²SCAN", "starting_structure": "a calculated one from the Materials Project"}, "notes_on_the_results": {"notes": ["Band gap by G₀W₀: 5.64 eV, indirect, from the zone-boundary point k = (0, 1, 0.5) to Γ. The least direct gap is 5.78 eV, at Γ. Here k is in the reciprocal axes of the conventional cell.", "On r²SCAN's bands, all moved by one shift, the equation binds the lowest singlet exciton by 0.52 eV below the least direct gap, with an electronic permittivity of 2.80 in the random-phase approximation, after numerical corrections to the 0.59 and 0.53 eV that meshes of 64 and 125 k-points give. On G₀W₀'s own levels, by a run on a coarse mesh, that becomes 0.49 eV.", "The lowest singlet (2 states alike) is dark, with an oscillator strength under 0.0001 per nm³. It sets the optical gap all the same, since it can still absorb a little, by itself or with a phonon. The first bright line lies about 459 meV above it.", "Optical gap: 5.15 eV, with a numerical error of about 0.09 eV. That is an estimate of the indirect exciton's energy. Only the direct exciton is calculated, which lies at 5.29 eV, and the indirect one is taken to be bound as strongly. A compact exciton gains less from an indirect gap, so the real edge may lie somewhat higher. Light makes an indirect exciton only with a phonon, so absorption begins weakly.", "Spin–orbit coupling changes r²SCAN's gap by under 0.02 eV, which isn't included."], "on_the_method": {"caveats": ["Optical gap: 5.15 eV, with a numerical error of about 0.09 eV. That is an estimate of the indirect exciton's energy."], "uncertainty_of_the_calculation": {"optical gap": "0.09 eV"}}}, "run_times": {"this_calculation": ["G₀W₀@r²SCAN quasiparticle energies with their ground state, 4 runs (28 atoms): from 12 s (2 k-points, 645 bands, 100 eV screening cutoff) to 27 s (2 k-points, 1,306 bands, 165 eV screening cutoff) on 4 vCPUs (AMD EPYC), summing to 73 s.", "G₀W₀@r²SCAN quasiparticle energies with their ground state, 2 runs (28 atoms): 20 s (32 k-points, 645 bands, 100 eV screening cutoff) and 42 s (2 k-points, 2,501 bands, 260 eV screening cutoff) on 16 vCPUs.", "r²SCAN single point with band energies (28 atoms, 32 k-points, bands at 6 k-points): 7 s on 4 vCPUs (AMD EPYC).", "r²SCAN single point with band energies, 2 runs (28 atoms, 175 k-points): 7 s (bands at 14 k-points) and 9 s (bands at 53 k-points) on 16 vCPUs.", "r²SCAN DFPT permittivity and Born charges with their ground state (28 atoms, 4×4×4 k-mesh, 4×4×4 k-mesh for the field's response in a reduced basis): 61 s on 16 vCPUs (AMD EPYC).", "BSE@r²SCAN singlet and triplet excitons with their ground state and RPA screening, 5 runs (28 atoms): from 16 s (3×3×3 k-mesh, 18 valence and 2 conduction bands, 204 empty bands in the screening, 50 eV screening cutoff) to 4.7 min (4×4×4 k-mesh, 18 valence and 2 conduction bands, 204 empty bands in the screening, 50 eV screening cutoff) on 16 vCPUs (AMD EPYC), summing to 11 min.", "BSE@G₀W₀@r²SCAN singlet exciton with its quasiparticle energies and ground state (28 atoms, 4×4×4 k-mesh, 18 valence and 2 conduction bands, 577 empty bands in the screening, 100 eV screening cutoff): 22 min on 16 vCPUs (Intel Xeon).", "r²SCAN+SOC single point with band energies (28 atoms, 32 k-points, with a search for the band edges over many further k-points): 9 s on 16 vCPUs (AMD EPYC).", "Together these used 9.4 vCPU-hours."]}}